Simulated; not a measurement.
{"film": "amorphous SiOₓ with x = 1.5", "guest": "Al", "charge": "0", "method": "Plane-wave PAW DFT in our DFT code, at Γ, in fixed periodic cells with one added atom of the guest. Many starts were proposed by a learned potential, and r²SCAN found every structure here, with a cutoff of 330 eV, coarse grids and a held total spin. Energies are single points at those structures, with a free spin and the program's search for lower electronic states, in r²SCAN, r²SCAN+rVV10 and PBEsol at 570 eV, and in HSE06 and DD-PBE0 at 510 eV. (The cutoffs are smooth, and the program's warnings quote their upper ends, 10% higher.) Another method may prefer another site, spin or path than r²SCAN's. DD-PBE0 is PBE0 with 1/ε∞ of exact exchange, here 0.39. A full shell with a wide gap was tested for a magnetic state only in r²SCAN. There is no spin–orbit coupling, and no thermal or zero-point term. A cell's highest filled and lowest empty Kohn–Sham levels are given where they lie at the guest, shifted for its images, which can put them outside the gap.", "cells": "The film is modelled by 5 periodic cells, with no surface, which were chosen from 12 for a low energy and a wide gap. Each was built from chosen groups, with no dangling bond, by Wooten, Winer and Weaire's bond switching on our own rough springs, at a chosen 2.2 g/cm³, so its chemistry is assumed, and a deposited film has more defects. The learned potential PET-MAD-S 1.6 then relaxed each, with or without a brief anneal, and kept whichever of 60 or more local disturbances lowered it, and r²SCAN+rVV10 relaxed it to zero stress. This record uses 2 of them.", "check_against_measurements": "This film and charge haven't been checked. In the method's main check, which it missed, singly charged ions' barriers in SiO₂ and As₂Se₃ were about a quarter too low. Six looser comparisons were from 56% too low to 31% too high, and four disputed or doubtful measurements were missed by factors of 2 to 9.", "known_errors": "Cells' barriers scatter by a median 21% of their mean. A missed chain leaves a barrier too high, and a missed site too low. Searched twice as hard from another seed, 11 barriers under 2.8 eV moved by a mean of 7% (37% at worst). Higher ones are usually too high: 11 moved by a mean of 12% (39% at worst), mostly downwards. The RPA, at r²SCAN's structures, differed from 113 full shells' barriers by a mean of 4%, and VASP's r²SCAN from 14 barriers by 1%. In cells four times as large, 9 barriers at charge +1 moved by a mean of 1.4%, and 3 other saddles weren't found again. Real films have rarer and deeper traps, and other defects, than a few small cells do.", "film_alone": {"atoms_in_a_cell": {"Si": 44, "O": 66}, "density_g_per_cm3": 2.22, "r²SCAN_permittivity_at_Γ_as_a_median_of_three_cells": {"static": 4.45, "optical": 2.58}, "gap_at_Γ_eV": {"r²SCAN": 3.25, "r²SCAN+rVV10": 3.2, "PBEsol": 2.83, "HSE06": 4.02, "DD-PBE0": 5.84}}, "definitions": "A cell's barrier is the highest top on the lowest chain of hops found that takes the guest from its lowest site to a site at least 10 Å away, and counts from the lowest site. The search, in r²SCAN, pulled the guest from the low sites in many directions, ran elastic bands between some of them, converged the saddles that mattered, and relaxed to both sides of each. The other methods were run only at the first site and r²SCAN's one or two highest tops, so they can miss their own highest. It's that atom's own barrier, with no field and no other defect. The charge is the whole cell's, and the barrier has no correction for its images. The film's strain energy is that of its atoms as they stand, with the guest taken away, over the untouched film. Its lasting change compares the last site with the first, each emptied and relaxed. Two of the film's atoms count as bonded up to 0.33 Å over their covalent radii's sum, unless both are Si, Ge, B or P and they share two or more N, O or C neighbours. A bond is listed as broken or made only if their distance also changes by over 0.5 Å, and a metal's contacts with metals, Si or Ge aren't listed.", "this_charge's_mean_energy_over_the_stablest_at_mid-gap_eV": {"r²SCAN": 0.0, "HSE06": 0.0}, "mean_barrier_eV": {"r²SCAN": 2.3, "r²SCAN+rVV10": 2.25, "PBEsol": 1.88, "HSE06": 2.2, "DD-PBE0": 2.33}, "methods_spread_percent_of_r²SCAN's": 20, "methods_agree_on_the_cells'_order": true, "rates": {"about": "log₁₀ of the rate a second of such a move, from each method's mean barrier, with an assumed prefactor of 10¹³ a second, no field, and the film and the charge unchanged. An error of 0.2 eV is 1.5 powers of ten at 400 °C.", "100 °C": {"r²SCAN": -18.1, "r²SCAN+rVV10": -17.4, "PBEsol": -12.4, "HSE06": -16.7, "DD-PBE0": -18.5, "r²SCAN's_slowest_and_fastest_cells": [-18.1, -18.0]}, "400 °C": {"r²SCAN": -4.2, "r²SCAN+rVV10": -3.8, "PBEsol": -1.1, "HSE06": -3.5, "DD-PBE0": -4.4, "r²SCAN's_slowest_and_fastest_cells": [-4.2, -4.2]}}, "by_cell": {"cell 1": {"search": "5 paths that a learned potential proposed, 192 pulls and 22 bands met 117 sites and 17 converged saddles, in 9,414 force calls, of which the last 3,964 gained little or nothing.", "barrier_eV": {"r²SCAN": 2.3, "r²SCAN+rVV10": 2.23, "PBEsol": 1.91, "HSE06": 2.31, "DD-PBE0": 2.47}, "r²SCAN": {"lowest_site": {"film's_bonds_changed": {"broken": {"Si–O": 2}}, "neighbours_Å": "O 1.72, O 1.74, O 1.92, Si 2.51", "cell's_moment_μB": 1.0, "guest's_Hirshfeld_moment_μB": 0.01, "highest_filled_level": {"over_the_film's_valence_edge_eV": 0.7, "share_on_the_guest": 0.01}, "lowest_empty_level": {"over_the_film's_valence_edge_eV": 2.28, "share_on_the_guest": 0.01}, "film's_strain_energy_eV": 9.28, "atoms_within_3.6_Å_of_the_guest_xyz": "O 0.48 1.58 0.48; O -0.69 -0.94 1.29; O -1.71 0.43 -0.77; Si 1.45 -0.88 -1.86; Si 1.26 2.64 -0.44; Si -3.05 0.06 0.31; Si -0.76 -0.94 2.89; O -0.48 -3.02 -0.70; Si -2.03 1.40 -2.14; O 0.98 2.51 -2.05; Si 1.06 -3.03 -1.23; O 0.76 -0.76 3.43"}, "highest_top": {"distance_from_the_lowest_site_Å": 8.3, "film's_bonds_changed_since_then": {"made": {"Si–O": 2}}, "neighbours_Å": "O 2.02, O 2.42, O 2.46", "cell's_moment_μB": 1.0, "guest's_Hirshfeld_moment_μB": 0.28, "film's_strain_energy_eV": 0.94, "atoms_within_3.6_Å_of_the_guest_xyz": "O -1.23 1.12 -1.15; O 1.77 1.57 -0.47; O 1.98 -0.08 1.46; O -2.67 0.02 0.82; Si -2.38 1.48 0.11; Si 2.87 0.87 0.53; Si -1.58 0.75 -2.71; O -1.66 -2.49 1.22; O -0.47 -0.30 -3.20; Si -2.91 -1.59 0.68; Si 1.98 -1.11 2.75"}, "hops": [{"top_eV": 1.73, "top_is": "the highest point of a pull or a band, as no saddle converged", "neighbours_at_the_top_Å": "O 1.73, O 1.94, O 2.02, Si 2.40", "next_site_eV": 1.39, "neighbours_there_Å": "O 1.74, O 1.87, O 1.95, Si 2.37", "guest_moves_Å": 2.8, "film's_largest_move_Å": 1.1, "lesser_sites_passed": 2}, {"top_eV": 2.23, "top_is": "the highest point of a pull or a band, as no saddle converged", "neighbours_at_the_top_Å": "O 1.77, O 1.98, O 2.07, Si 2.33", "next_site_eV": 1.03, "neighbours_there_Å": "O 1.73, O 1.73, O 1.98, Si 2.39", "guest_moves_Å": 1.0, "film's_largest_move_Å": 1.4}, {"top_eV": 2.09, "neighbours_at_the_top_Å": "O 1.73, O 1.96, O 2.01, O 2.02, Si 2.38", "next_site_eV": 0.8, "neighbours_there_Å": "O 1.70, O 1.84, O 1.89, Si 2.37", "guest_moves_Å": 0.9, "film's_largest_move_Å": 1.5}, {"top_eV": 2.09, "neighbours_at_the_top_Å": "O 1.89", "next_site_eV": 1.81, "neighbours_there_Å": "O 2.13, O 2.34", "guest_moves_Å": 4.0, "film's_largest_move_Å": 1.1, "lesser_sites_passed": 3}, {"top_eV": 2.3, "neighbours_at_the_top_Å": "O 2.02, O 2.42, O 2.46", "next_site_eV": 2.06, "neighbours_there_Å": "O 1.95, O 2.23", "guest_moves_Å": 3.8, "film's_largest_move_Å": 0.6, "lesser_sites_passed": 1}, {"top_eV": 2.23, "neighbours_at_the_top_Å": "O 2.07, O 2.31", "next_site_eV": 1.23, "neighbours_there_Å": "O 2.16", "guest_moves_Å": 2.1, "film's_largest_move_Å": 0.6, "lesser_sites_passed": 1}], "film's_bonds_changed_at_the_end": {"made": {"Si–O": 2}}, "lasting_change_in_the_film_eV": 0.0}}, "cell 2": {"search": "9 paths that a learned potential proposed, 263 pulls and 11 bands met 96 sites and 24 converged saddles, in 9,969 force calls, of which the last 3,627 gained little or nothing.", "barrier_eV": {"r²SCAN": 2.3, "r²SCAN+rVV10": 2.27, "PBEsol": 1.86, "HSE06": 2.08, "DD-PBE0": 2.19}, "r²SCAN": {"lowest_site": {"film's_bonds_changed": {"broken": {"Si–O": 2}}, "neighbours_Å": "O 1.70, O 1.72, O 1.97, Si 2.45", "cell's_moment_μB": 1.0, "guest's_Hirshfeld_moment_μB": 0.02, "highest_filled_level": {"over_the_film's_valence_edge_eV": 0.11, "share_on_the_guest": 0.01}, "lowest_empty_level": {"over_the_film's_valence_edge_eV": 1.9, "share_on_the_guest": 0.02}, "film's_strain_energy_eV": 9.78, "atoms_within_3.6_Å_of_the_guest_xyz": "O 0.80 1.15 0.96; O 0.80 -1.49 -0.33; O -0.27 0.70 -1.82; Si -2.02 -0.67 1.21; Si -1.48 -0.30 -2.64; Si 1.03 1.57 2.50; Si 1.98 -2.50 0.01; Si -2.99 -0.75 -0.87; Si 0.39 2.06 -2.61; O 0.72 3.12 -1.46"}, "highest_top": {"distance_from_the_lowest_site_Å": 3.0, "film's_bonds_changed_since_then": {"made": {"Si–O": 2}}, "neighbours_Å": "O 2.32", "cell's_moment_μB": 1.0, "guest's_Hirshfeld_moment_μB": 0.29, "film's_strain_energy_eV": 0.5, "atoms_within_3.6_Å_of_the_guest_xyz": "O 1.33 -1.80 0.63; O -2.07 0.71 -1.23; Si -0.15 -2.72 0.58; Si 2.22 -0.96 1.74; Si -2.85 -0.71 -1.02; O 2.45 1.91 -0.23; Si -1.97 -1.79 1.62; O -2.92 -1.00 0.56; O -1.36 -0.75 2.73; O 0.46 2.54 -1.97; Si 2.71 1.32 1.26; O -2.08 -1.84 -1.88; O 2.16 0.65 -2.49; Si 2.00 2.08 -1.77; O 1.33 -0.96 3.10"}, "hops": [{"top_eV": 1.04, "neighbours_at_the_top_Å": "O 1.70, Si 2.44", "next_site_eV": 0.78, "neighbours_there_Å": "O 1.73, O 2.08, Si 2.53", "guest_moves_Å": 1.4, "film's_largest_move_Å": 1.4, "lesser_sites_passed": 2}, {"top_eV": 2.3, "neighbours_at_the_top_Å": "O 2.32", "next_site_eV": 1.85, "neighbours_there_Å": "O 2.13", "guest_moves_Å": 5.5, "film's_largest_move_Å": 1.3, "lesser_sites_passed": 1}, {"top_eV": 2.11, "neighbours_at_the_top_Å": "none (the nearest is O at 2.84)", "next_site_eV": 1.1, "neighbours_there_Å": "O 1.72, Si 2.49", "guest_moves_Å": 3.3, "film's_largest_move_Å": 1.3, "lesser_sites_passed": 2}, {"top_eV": 1.72, "neighbours_at_the_top_Å": "O 1.70, Si 2.68, Si 2.76", "next_site_eV": 1.39, "neighbours_there_Å": "O 1.72, O 1.89, Si 2.80", "guest_moves_Å": 1.2, "film's_largest_move_Å": 1.2, "lesser_sites_passed": 1}], "film's_bonds_changed_at_the_end": {"broken": {"Si–O": 1}, "made": {"Si–Si": 1, "Si–O": 2}}, "lasting_change_in_the_film_eV": 0.0}}}, "run_times": ["further relaxations at one charge, in r²SCAN at the searches' cutoff, in our DFT code, 2 runs (111 atoms): 116 to 132 s each on one H200.", "a stretch of the search for hops, in r²SCAN at the searches' cutoff, in our DFT code, 4 runs (111 atoms): 723 to 1,608 s each on one H200.", "searches for saddles and their ends with a learned potential, and not DFT, 4 runs (111 atoms): 242 to 501 s each on one shared H100.", "saddles from proposed paths, in r²SCAN at the searches' cutoff, in our DFT code, 2 runs (111 atoms): 162 to 207 s each on one H200.", "single points in r²SCAN, with the search for lower states, in our DFT code, 6 runs (110 to 111 atoms): 186 to 770 s each on 8 vCPUs (AMD EPYC, Intel Xeon).", "single points in r²SCAN, then r²SCAN+rVV10, then PBEsol, with the search for lower states, in our DFT code, 6 runs (111 atoms): 226 to 315 s each on 8 vCPUs (AMD EPYC, Intel Xeon).", "single points in HSE06, then DD-PBE0, with the search for lower states, in our DFT code, 6 runs (111 atoms): 19 to 32 s each on one H200.", "relaxations of the film with the guest taken out, in r²SCAN at the searches' cutoff, in our DFT code, 2 runs (110 atoms): 226 to 297 s each on 4 vCPUs (AMD EPYC)."]}